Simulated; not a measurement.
{"material": "Ir(001) on C(110) (diamond structure)", "family": "metal films on covalent crystals", "design": {"metal": "Ir(001)", "substrate": "diamond(110)"}, "interface": "Ir(001) on C(110) (diamond structure)", "metal_structure": "fcc", "model": "A clean film on a clean face, at 0 K. It is strained to a common cell with at least six of its atoms to a layer, and never to a smaller one or a multiple of that, even where the two lattices match, so it usually meets the face at many different sites. The work of adhesion is the work to part them, or twice the metal's surface energy if that is less. The contact angle follows from it by the Young–Dupré equation.", "method": "r²SCAN+rVV10 with PAW at 450 eV, in the DFT code. The learned potential PET-MAD searched for the face's reconstruction and the film's placing, and DFT relaxed the lowest that it found, with the ceramic's lower half held and the film's outer layers rigid. There is no dipole correction. Each material's crystal and surface energy, and an insulator's band edges, were calculated once beforehand, and aren't among this design's timed runs.", "check_against_measurements": {"summary": "This method failed its check. The work of adhesion was compared with published wetting, mostly read at second hand. Nearly all is of liquid drops, whose works were divided by 0.78, the median ratio of the liquids' measured tensions to the calculated surface energies. On 27 pairs, changes were 0.65 J/m² off, where 0.45 was allowed and predicting none gives 0.61, and the values were 0.7 J/m² too high on average, perhaps because the measured faces were oxidised. Changes of metal on one crystal were 0.44 off, against 0.70, and changes of crystal 0.92, against 0.36. The angle was not scored, and the height and the barrier are unchecked. Only six of the listed crystals were compared, and no film of Sb, Bi or a compound.", "properties": {}}, "work_of_adhesion_J_per_m2": 5.43, "work_to_part_J_per_m2": 5.43, "work_to_part_before_sides_relax_J_per_m2": 6.65, "work_to_part_by_PET_MAD_J_per_m2": 4.4, "given_back_as_sides_relax_J_per_m2": {"film": 0.3, "ceramic": 0.92}, "contact_angle_degrees": 58, "metal_surface_energy_J_per_m2": 3.55, "ceramic_surface_energy_mean_of_both_faces_J_per_m2": 5.98, "first_layer_above_highest_ceramic_atom_angstrom": 1.84, "first_layer_to_nearest_ceramic_atom": {"Ir–C": {"least_angstrom": 2.04, "mean_angstrom": 2.11, "film_atoms": 12, "film_atoms_near_the_least": 12, "near_means_within_angstrom": 0.35}}, "in_the_top_angstrom_of_a_cell_of_the_bare_face": "4 C", "area_angstrom2": 89.5, "film_principal_strains": [0.0375, -0.0219], "angle_as_laid_between_film_shortest_in_plane_bond_and_face_shortest_repeat_degrees": 27.9, "k_mesh": [4, 2, 1], "electron_barrier_with_HSE06_edges_eV": 4.04, "ceramic_HSE06_gap_on_its_mesh_eV": 5.34, "barrier_range_over_the_middle_atoms_eV": 0.24, "barrier_definition": "The bulk's HSE06 conduction edge, lined up on the electrostatic potential at the slab's middle atoms, less the slab's r²SCAN+rVV10 Fermi level. The range is the span of those atoms' line-ups. That span is between single sites of a thin, relaxed slab, and isn't the mean's error. In 173 test designs the innermost atoms alone moved the mean by at most about 0.25 eV.", "bulk_HSE06_and_r2SCAN_edges_seconds_on_16_CPUs": 7, "structure_relaxed_by_PET_MAD": {"cell_angstrom": [[5.032, 3.558, 0.0], [-10.064, 10.674, 0.0], [0.0, 0.0, 25.971]], "elements": ["C", "C", "C", "C", "C", "C", "C", "C", "C", "C", "C", "C", "C", "C", "C", "C", "C", "C", "C", "C", "C", "C", "C", "C", "C", "C", "C", "C", "C", "C", "C", "C", "C", "C", "C", "C", "C", "C", "C", "C", "C", "C", "C", "C", "C", "C", "C", "C", "C", "C", "C", "C", "C", "C", "C", "C", "C", "C", "C", "C", "C", "C", "C", "C", "C", "C", "C", "C", "C", "C", "C", "C", "C", "C", "C", "C", "C", "C", "C", "C", "C", "C", "C", "C", "C", "C", "C", "C", "C", "C", "C", "C", "C", "C", "C", "C", "C", "C", "C", "C", "C", "C", "C", "C", "C", "C", "C", "C", "C", "C", "C", "C", "C", "C", "C", "C", "C", "C", "C", "C", "C", "C", "C", "C", "C", "C", "C", "C", "C", "C", "C", "C", "C", "C", "C", "C", "C", "C", "C", "C", "Ir", "Ir", "Ir", "Ir", "Ir", "Ir", "Ir", "Ir", "Ir", "Ir", "Ir", "Ir", "Ir", "Ir", "Ir", "Ir", "Ir", "Ir", "Ir", "Ir", "Ir", "Ir", "Ir", "Ir", "Ir", "Ir", "Ir", "Ir", "Ir", "Ir", "Ir", "Ir", "Ir", "Ir", "Ir", "Ir", "Ir", "Ir", "Ir", "Ir", "Ir", "Ir", "Ir", "Ir", "Ir", "Ir", "Ir", "Ir"], "positions_angstrom": [[-1.258, 9.891, 5.503], [-6.29, 9.891, 5.503], [3.774, 2.775, 5.503], [-1.258, 2.775, 5.503], [-1.258, 6.333, 5.503], [-3.774, 9.891, 5.503], [-8.805, 9.891, 5.503], [1.258, 2.775, 5.503], [1.258, 6.333, 5.503], [-3.774, 6.333, 5.503], [-2.516, 7.011, 5.5], [-2.516, 10.569, 5.5], [-7.547, 10.569, 5.5], [2.516, 3.453, 5.5], [-2.516, 3.453, 5.5], [-5.032, 7.011, 5.5], [-5.032, 10.569, 5.5], [-5.032, 14.127, 5.5], [0.0, 3.453, 5.5], [0.0, 7.011, 5.5], [-5.032, 8.039, 6.558], [-5.032, 11.598, 6.558], [0.0, 0.923, 6.558], [0.0, 4.481, 6.558], [0.0, 8.039, 6.558], [-2.516, 8.039, 6.558], [-7.548, 8.039, 6.558], [-7.548, 11.598, 6.558], [2.516, 4.481, 6.558], [-2.516, 4.481, 6.558], [-1.258, 8.861, 6.558], [-6.29, 8.861, 6.558], [-6.29, 12.419, 6.558], [-1.258, 1.745, 6.558], [-1.258, 5.303, 6.558], [-3.774, 8.861, 6.558], [-3.774, 12.419, 6.558], [1.258, 1.745, 6.558], [1.258, 5.303, 6.558], [-3.774, 5.303, 6.558], [-1.258, 9.788, 7.852], [-6.29, 9.788, 7.852], [3.774, 2.672, 7.852], [-1.258, 2.672, 7.852], [-1.258, 6.23, 7.852], [-3.774, 9.788, 7.852], [-8.806, 9.788, 7.852], [1.258, 2.672, 7.852], [1.258, 6.23, 7.852], [-3.774, 6.23, 7.852], [-2.516, 7.113, 7.852], [-2.516, 10.671, 7.852], [-7.548, 10.671, 7.852], [2.516, 3.555, 7.852], [-2.516, 3.555, 7.852], [-5.032, 7.113, 7.852], [-5.032, 10.671, 7.852], [-5.032, 14.229, 7.852], [0.0, 3.555, 7.852], [0.0, 7.113, 7.852], [-5.032, 8.006, 9.108], [-5.032, 11.564, 9.108], [-0.0, 0.89, 9.108], [0.0, 4.448, 9.108], [-0.0, 8.006, 9.108], [-2.516, 8.006, 9.108], [-7.548, 8.006, 9.108], [-7.548, 11.564, 9.108], [2.516, 4.448, 9.108], [-2.516, 4.448, 9.108], [-3.774, 8.895, 9.108], [-3.774, 12.453, 9.108], [1.258, 1.779, 9.108], [1.258, 5.337, 9.108], [-3.774, 5.337, 9.108], [-1.258, 8.895, 9.108], [-6.29, 8.895, 9.108], [-6.29, 12.453, 9.108], [-1.258, 1.779, 9.108], [-1.258, 5.337, 9.108], [-1.261, 9.786, 10.374], [-6.287, 9.791, 10.366], [3.775, 2.667, 10.364], [-1.256, 2.674, 10.367], [-1.261, 6.226, 10.375], [-3.772, 9.79, 10.367], [-8.808, 9.784, 10.375], [1.255, 2.67, 10.374], [1.261, 6.233, 10.366], [-3.773, 6.225, 10.364], [-2.518, 7.11, 10.369], [-2.516, 10.68, 10.367], [-7.551, 10.666, 10.357], [2.514, 3.557, 10.371], [-2.51, 3.56, 10.374], [-5.033, 7.115, 10.371], [-5.026, 10.676, 10.374], [-5.034, 14.226, 10.369], [-0.0, 3.564, 10.367], [-0.003, 7.108, 10.357], [-5.035, 8.033, 11.632], [-5.028, 11.57, 11.658], [-0.016, 0.894, 11.643], [0.014, 4.498, 11.64], [0.0, 8.0, 11.6], [-2.532, 8.01, 11.643], [-7.534, 8.056, 11.64], [-7.547, 11.558, 11.6], [2.513, 4.475, 11.632], [-2.512, 4.454, 11.658], [-3.77, 8.876, 11.631], [-3.775, 12.458, 11.669], [1.263, 1.75, 11.636], [1.262, 5.347, 11.629], [-3.784, 5.291, 11.612], [-1.253, 8.866, 11.636], [-6.286, 8.905, 11.629], [-6.3, 12.407, 11.612], [-1.254, 1.76, 11.631], [-1.259, 5.341, 11.669], [-1.248, 9.814, 12.854], [-6.292, 9.793, 12.875], [3.716, 2.664, 12.799], [-1.209, 2.725, 12.797], [-1.267, 6.322, 12.88], [-3.725, 9.841, 12.797], [-8.815, 9.88, 12.88], [1.268, 2.698, 12.854], [1.256, 6.235, 12.875], [-3.832, 6.223, 12.799], [-2.578, 7.052, 12.837], [-2.49, 10.624, 12.754], [-7.533, 10.704, 12.857], [2.528, 3.537, 12.831], [-2.499, 3.493, 12.874], [-5.02, 7.095, 12.831], [-5.015, 10.609, 12.874], [-5.094, 14.168, 12.837], [0.026, 3.508, 12.754], [0.015, 7.146, 12.857], [-5.122, 16.916, 14.636], [-6.269, 14.531, 14.626], [-2.38, 15.614, 14.497], [-7.532, 18.137, 14.892], [-3.814, 19.383, 14.712], [-8.785, 21.647, 14.626], [-9.928, 19.172, 14.498], [-6.275, 20.418, 14.918], [-11.362, 22.941, 14.712], [-12.67, 20.474, 14.636], [-13.823, 23.976, 14.918], [-10.048, 25.252, 14.892], [-3.144, 17.487, 16.583], [-4.421, 15.165, 16.617], [-5.711, 12.782, 16.677], [-5.601, 18.668, 16.688], [-6.87, 16.27, 16.61], [-6.937, 22.281, 16.617], [-8.227, 19.898, 16.677], [-9.435, 17.518, 16.676], [-9.386, 23.386, 16.61], [-10.691, 21.045, 16.583], [-11.951, 24.634, 16.676], [-13.149, 22.226, 16.688], [-5.024, 16.91, 18.554], [-6.282, 14.538, 18.554], [-2.508, 15.724, 18.554], [-7.54, 18.096, 18.554], [-3.766, 19.282, 18.554], [-8.798, 21.654, 18.554], [-10.056, 19.282, 18.554], [-6.282, 20.468, 18.554], [-11.314, 22.84, 18.554], [-12.572, 20.468, 18.554], [-13.83, 24.026, 18.554], [-10.056, 25.212, 18.554], [-3.137, 17.503, 20.471], [-4.395, 15.131, 20.471], [-5.653, 12.759, 20.471], [-5.653, 18.689, 20.471], [-6.911, 16.317, 20.471], [-6.911, 22.247, 20.471], [-8.169, 19.875, 20.471], [-9.427, 17.503, 20.471], [-9.427, 23.433, 20.471], [-10.685, 21.061, 20.471], [-11.943, 24.619, 20.471], [-13.201, 22.247, 20.471]]}, "structure_relaxed_by_DFT": {"cell_angstrom": [[5.032, 3.558, 0.0], [-10.064, 10.674, 0.0], [0.0, 0.0, 25.971]], "elements": ["C", "C", "C", "C", "C", "C", "C", "C", "C", "C", "C", "C", "C", "C", "C", "C", "C", "C", "C", "C", "C", "C", "C", "C", "C", "C", "C", "C", "C", "C", "C", "C", "C", "C", "C", "C", "C", "C", "C", "C", "C", "C", "C", "C", "C", "C", "C", "C", "C", "C", "C", "C", "C", "C", "C", "C", "C", "C", "C", "C", "C", "C", "C", "C", "C", "C", "C", "C", "C", "C", "C", "C", "C", "C", "C", "C", "C", "C", "C", "C", "C", "C", "C", "C", "C", "C", "C", "C", "C", "C", "C", "C", "C", "C", "C", "C", "C", "C", "C", "C", "C", "C", "C", "C", "C", "C", "C", "C", "C", "C", "C", "C", "C", "C", "C", "C", "C", "C", "C", "C", "C", "C", "C", "C", "C", "C", "C", "C", "C", "C", "C", "C", "C", "C", "C", "C", "C", "C", "C", "C", "Ir", "Ir", "Ir", "Ir", "Ir", "Ir", "Ir", "Ir", "Ir", "Ir", "Ir", "Ir", "Ir", "Ir", "Ir", "Ir", "Ir", "Ir", "Ir", "Ir", "Ir", "Ir", "Ir", "Ir", "Ir", "Ir", "Ir", "Ir", "Ir", "Ir", "Ir", "Ir", "Ir", "Ir", "Ir", "Ir", "Ir", "Ir", "Ir", "Ir", "Ir", "Ir", "Ir", "Ir", "Ir", "Ir", "Ir", "Ir"], "positions_angstrom": [[-1.258, 9.891, 5.503], [-6.29, 9.891, 5.503], [3.774, 2.775, 5.503], [-1.258, 2.775, 5.503], [-1.258, 6.333, 5.503], [-3.774, 9.891, 5.503], [-8.805, 9.891, 5.503], [1.258, 2.775, 5.503], [1.258, 6.333, 5.503], [-3.774, 6.333, 5.503], [-2.516, 7.011, 5.5], [-2.516, 10.569, 5.5], [-7.547, 10.569, 5.5], [2.516, 3.453, 5.5], [-2.516, 3.453, 5.5], [-5.032, 7.011, 5.5], [-5.032, 10.569, 5.5], [-5.032, 14.127, 5.5], [0.0, 3.453, 5.5], [0.0, 7.011, 5.5], [-5.032, 8.039, 6.558], [-5.032, 11.598, 6.558], [0.0, 0.923, 6.558], [0.0, 4.481, 6.558], [0.0, 8.039, 6.558], [-2.516, 8.039, 6.558], [-7.548, 8.039, 6.558], [-7.548, 11.598, 6.558], [2.516, 4.481, 6.558], [-2.516, 4.481, 6.558], [-1.258, 8.861, 6.558], [-6.29, 8.861, 6.558], [-6.29, 12.419, 6.558], [-1.258, 1.745, 6.558], [-1.258, 5.303, 6.558], [-3.774, 8.861, 6.558], [-3.774, 12.419, 6.558], [1.258, 1.745, 6.558], [1.258, 5.303, 6.558], [-3.774, 5.303, 6.558], [-1.258, 9.788, 7.852], [-6.29, 9.788, 7.852], [3.774, 2.672, 7.852], [-1.258, 2.672, 7.852], [-1.258, 6.23, 7.852], [-3.774, 9.788, 7.852], [-8.806, 9.788, 7.852], [1.258, 2.672, 7.852], [1.258, 6.23, 7.852], [-3.774, 6.23, 7.852], [-2.516, 7.113, 7.852], [-2.516, 10.671, 7.852], [-7.548, 10.671, 7.852], [2.516, 3.555, 7.852], [-2.516, 3.555, 7.852], [-5.032, 7.113, 7.852], [-5.032, 10.671, 7.852], [-5.032, 14.229, 7.852], [0.0, 3.555, 7.852], [0.0, 7.113, 7.852], [-5.032, 8.006, 9.108], [-5.032, 11.564, 9.108], [0.0, 0.89, 9.108], [0.0, 4.448, 9.108], [0.0, 8.006, 9.108], [-2.516, 8.006, 9.108], [-7.548, 8.006, 9.108], [-7.548, 11.564, 9.108], [2.516, 4.448, 9.108], [-2.516, 4.448, 9.108], [-3.774, 8.895, 9.108], [-3.774, 12.453, 9.108], [1.258, 1.779, 9.108], [1.258, 5.337, 9.108], [-3.774, 5.337, 9.108], [-1.258, 8.895, 9.108], [-6.29, 8.895, 9.108], [-6.29, 12.453, 9.108], [-1.258, 1.779, 9.108], [-1.258, 5.337, 9.108], [-1.261, 9.786, 10.371], [-6.287, 9.792, 10.363], [3.774, 2.666, 10.366], [-1.255, 2.675, 10.369], [-1.261, 6.226, 10.373], [-3.771, 9.791, 10.369], [-8.808, 9.784, 10.373], [1.255, 2.67, 10.371], [1.261, 6.234, 10.363], [-3.774, 6.224, 10.366], [-2.518, 7.11, 10.37], [-2.516, 10.679, 10.37], [-7.551, 10.666, 10.358], [2.515, 3.557, 10.369], [-2.511, 3.559, 10.372], [-5.032, 7.115, 10.369], [-5.027, 10.675, 10.372], [-5.034, 14.226, 10.37], [0.0, 3.563, 10.37], [-0.003, 7.108, 10.358], [-5.034, 8.035, 11.628], [-5.028, 11.568, 11.653], [-0.014, 0.896, 11.637], [0.014, 4.497, 11.637], [-0.0, 7.998, 11.6], [-2.53, 8.012, 11.637], [-7.534, 8.055, 11.637], [-7.548, 11.556, 11.6], [2.513, 4.477, 11.628], [-2.512, 4.452, 11.653], [-3.767, 8.881, 11.631], [-3.776, 12.456, 11.661], [1.262, 1.751, 11.63], [1.258, 5.35, 11.619], [-3.786, 5.289, 11.615], [-1.254, 8.867, 11.63], [-6.289, 8.908, 11.619], [-6.302, 12.406, 11.615], [-1.251, 1.765, 11.631], [-1.26, 5.339, 11.661], [-1.241, 9.799, 12.828], [-6.292, 9.792, 12.865], [3.72, 2.675, 12.778], [-1.208, 2.732, 12.794], [-1.272, 6.311, 12.852], [-3.724, 9.848, 12.794], [-8.82, 9.869, 12.852], [1.275, 2.683, 12.828], [1.256, 6.234, 12.865], [-3.828, 6.233, 12.778], [-2.582, 7.049, 12.82], [-2.477, 10.631, 12.764], [-7.543, 10.698, 12.854], [2.52, 3.54, 12.81], [-2.502, 3.497, 12.85], [-5.027, 7.098, 12.81], [-5.018, 10.614, 12.85], [-5.098, 14.166, 12.82], [0.039, 3.515, 12.764], [0.004, 7.14, 12.854], [-5.138, 16.869, 14.648], [-6.267, 14.496, 14.621], [-2.431, 15.589, 14.544], [-7.556, 18.09, 14.873], [-3.841, 19.307, 14.664], [-8.783, 21.612, 14.621], [-9.979, 19.147, 14.544], [-6.285, 20.368, 14.882], [-11.389, 22.865, 14.664], [-12.686, 20.427, 14.648], [-13.832, 23.926, 14.882], [-10.072, 25.206, 14.873], [-3.153, 17.445, 16.551], [-4.423, 15.119, 16.581], [-5.723, 12.735, 16.628], [-5.621, 18.619, 16.642], [-6.904, 16.222, 16.582], [-6.939, 22.235, 16.581], [-8.239, 19.851, 16.628], [-9.448, 17.463, 16.618], [-9.42, 23.338, 16.582], [-10.701, 21.003, 16.551], [-11.964, 24.579, 16.618], [-13.168, 22.177, 16.642], [-5.043, 16.86, 18.511], [-6.301, 14.488, 18.511], [-2.527, 15.674, 18.511], [-7.559, 18.046, 18.511], [-3.785, 19.232, 18.511], [-8.817, 21.604, 18.511], [-10.075, 19.232, 18.511], [-6.301, 20.418, 18.511], [-11.333, 22.79, 18.511], [-12.591, 20.418, 18.511], [-13.849, 23.976, 18.511], [-10.075, 25.162, 18.511], [-3.156, 17.453, 20.428], [-4.414, 15.081, 20.428], [-5.672, 12.709, 20.428], [-5.672, 18.639, 20.428], [-6.93, 16.267, 20.428], [-6.93, 22.197, 20.428], [-8.188, 19.825, 20.428], [-9.446, 17.453, 20.428], [-9.446, 23.383, 20.428], [-10.704, 21.011, 20.428], [-11.962, 24.569, 20.428], [-13.22, 22.197, 20.428]]}, "run_times": ["search of a film's placings with PET-MAD (188 atoms): 125 s on 16 vCPUs (AMD EPYC).", "r²SCAN+rVV10 relaxation of a slab, 5 runs (48 to 188 atoms): 75 to 622 s each on 16 vCPUs (Intel Xeon).", "r²SCAN+rVV10 levels of a slab (188 atoms): 102 s on 16 vCPUs (Intel Xeon)."]}